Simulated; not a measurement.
{"material": "amorphous SiO₂/largely crystalline HfO₂ with an oxide layer of 75% Ba and 25% Lu", "family": "dipole layers between amorphous silica and largely crystalline hafnia", "design": {"dopant": "Ba", "codopant": "Lu", "share": 25}, "added_cations_1e14_per_cm2": {"Ba": 5.44, "Lu": 1.81}, "method": "Learned potentials made this structure. NEP89 quenched the two films, and PET-MAD relaxed them, and then, with every mass set to 25 u, melted the middle of the stack at 5000 K, held it at 3200 K for 4.5 ps, cooled it to 1400 K in 9 ps and then to 100 K, and relaxed it. r²SCAN at 500 eV (PAW, Γ point, dipole correction) then relaxed it for up to 12 steps, towards 0.12 eV/Å. Atoms tagged 0 stayed where the potentials put them, and those tagged 2 moved as one body. The undoped stacks' and crystalline oxides' values were calculated beforehand in the DFT code, with the same PAW files. A threshold shift is the vacuum step of a blank, which is the same stack with a layer of HfO₂, less this stack's.", "check_against_measurements": "This method missed its check: for six elements, differences between mean shifts were 0.32 V off, where 0.25 was allowed and predicting no change gives 0.44. That supports a large change's direction, and not its size. The other quantities are unchecked. No measured shift was compared for Ba. No measured shift was compared for Lu.", "limits": "There is no silicon channel, gate metal or fixed charge, and the layer was put at the interface by hand. The potentials have no explicit long-range electrostatics. PET-MAD's energies favour large dipoles more than r²SCAN's do, so it probably exaggerates differences between layers. The slab's free faces can set its gap. The melt's height is fixed by an assumed volume for each oxide, which the added thickness mostly repeats.", "note": "This is one small glass. Its step scatters from glass to glass by 0.6 to 1.2 V, depending on the layer, so only the mean of many is a prediction. A state's shares are as the DFT code divides it among the atoms, and another division would give other shares.", "zero_of_the_shifts": "The blank only adds HfO₂ to HfO₂, which should shift nothing, yet its vacuum step lies 0.26 ± 0.05 V from that of the stack with no layer, for an unknown cause. So the zero of these shifts is unsure by about that much, and those from the blank were mostly more negative than the measured ones.", "threshold_shift_of_all_cells_V": {"mean": -1.091, "standard_error": 0.083, "cells": 128, "mean_from_the_stack_with_no_layer": -0.827}, "r2SCAN": {"vacuum_step_hafnia_less_silica_eV": -1.231, "slab_gap_eV": 4.152, "highest_filled_state_shares": {"Si": 0.02, "O": 0.93, "Hf": 0.0, "Lu": 0.02, "Ba": 0.02}, "lowest_empty_state_shares": {"Si": 0.0, "O": 0.42, "Hf": 0.57, "Lu": 0.0, "Ba": 0.01}, "threshold_shift_V": -0.681, "largest_force_left_eV_per_angstrom": 0.073, "dopants": {"Ba": {"effective_coordination_number": 5.58, "oxygen_bond_angstrom": 2.702, "share_of_its_oxygens_on_Si": 0.57, "share_of_its_oxygens_on_Hf": 0.5}, "Lu": {"effective_coordination_number": 5.73, "oxygen_bond_angstrom": 2.218, "share_of_its_oxygens_on_Si": 0.5, "share_of_its_oxygens_on_Hf": 0.58}}, "Si_O_Si_bridges": 42, "oxygens_on_one_Si": 12, "O_O_bonds": 0}, "structure_from_the_learned_potentials": {"cell_angstrom": [10.5, 10.5, 30.0], "elements": "Si Si O O O O Si Si O Si Si Si O O Si O O O O O Si Si Si O Si Si O O Si Si O Si O O O O O Si Si O O O O O O O O O O O Si O Si O O O Si O O O Si O O O O O O O O Si Si O O O O O O O O Hf Hf O Hf Hf O O Hf O O Hf Hf O O O Hf O O O O O O O Hf O O Hf Hf Hf Hf O O Hf Hf O O O Hf Hf O O O O O O Hf O O Hf Hf O O O O Hf O O Hf O O O Hf O Hf O Lu O O O Ba Ba O Ba Lu Ba O O Ba O Ba O O", "tags": "01010001011101111101010101100000111011110001101110110101101000011001101012222211222222211221121212121111111222211221222111212212121221111122111111111111111111111", "positions_angstrom": [[0.085, 1.847, 6.527], [1.057, 8.14, 9.537], [5.733, 1.923, 9.189], [2.064, 3.145, 12.345], [9.48, 2.924, 5.896], [9.494, 8.159, 6.467], [8.336, 3.964, 6.522], [8.192, 9.818, 11.576], [6.788, 7.422, 6.237], [2.728, 2.148, 11.296], [6.872, 1.532, 10.232], [0.835, 10.414, 11.539], [6.843, 3.628, 5.948], [2.733, 6.302, 12.119], [4.044, 7.264, 11.711], [1.772, 4.926, 14.426], [4.946, 6.237, 14.682], [8.329, 8.323, 10.994], [8.656, 5.58, 6.418], [7.749, 9.886, 13.158], [0.212, 9.227, 6.818], [9.53, 4.693, 11.372], [4.4, 2.756, 8.794], [8.724, 3.804, 12.52], [8.275, 7.118, 6.899], [8.776, 7.136, 9.987], [1.291, 8.995, 10.885], [4.267, 8.167, 5.455], [3.259, 9.254, 6.206], [3.869, 7.798, 8.574], [1.657, 8.867, 6.094], [5.261, 3.991, 6.209], [7.469, 1.977, 13.91], [8.456, 5.733, 10.736], [5.531, 6.7, 17.364], [4.216, 2.88, 5.584], [3.941, 8.562, 12.627], [6.976, 0.36, 14.28], [6.104, 6.007, 13.504], [3.514, 3.019, 10.114], [1.594, 2.156, 5.978], [10.28, 0.24, 6.331], [2.362, 7.375, 9.002], [4.449, 7.698, 10.122], [9.669, 0.026, 11.498], [8.092, 7.309, 8.519], [8.346, 1.616, 9.584], [1.543, 1.131, 10.698], [6.671, 2.574, 11.451], [3.715, 9.208, 7.776], [7.256, 3.181, 12.802], [5.373, 6.395, 12.118], [5.203, 6.975, 6.134], [6.266, 4.325, 13.343], [8.313, 3.641, 8.103], [7.613, 10.479, 15.696], [5.023, 5.64, 16.221], [0.012, 2.103, 8.128], [10.381, 7.064, 9.785], [4.516, 6.73, 7.574], [3.172, 1.799, 6.255], [5.078, 5.465, 5.509], [3.427, 1.845, 7.866], [0.25, 5.306, 12.192], [9.943, 3.632, 10.212], [3.462, 0.288, 5.698], [4.916, 3.97, 7.821], [1.281, 0.059, 13.079], [6.943, 0.025, 10.813], [9.313, 2.744, 8.996], [1.449, 5.967, 13.161], [0.502, 9.185, 8.436], [0.495, 2.512, 20.892], [4.395, 4.249, 22.732], [1.918, 2.494, 24.49], [4.727, 5.999, 24.544], [9.977, 2.492, 24.544], [1.918, 5.996, 24.49], [2.76, 10.278, 15.76], [9.614, 2.489, 19.481], [3.284, 9.496, 23.017], [7.167, 9.498, 24.488], [5.872, 7.745, 24.118], [0.621, 4.241, 24.119], [4.395, 0.747, 22.733], [1.867, 7.747, 22.531], [0.62, 7.743, 24.118], [2.988, 9.525, 20.963], [8.373, 0.842, 18.864], [0.623, 0.742, 24.119], [8.535, 9.495, 23.016], [0.088, 6.033, 17.182], [5.407, 4.148, 18.843], [9.647, 0.744, 22.732], [4.249, 5.932, 18.925], [7.117, 7.742, 22.531], [0.601, 6.178, 20.18], [1.918, 9.494, 24.49], [3.077, 7.614, 18.743], [7.169, 5.998, 24.491], [0.408, 1.006, 18.851], [6.039, 9.342, 19.825], [6.808, 4.257, 20.366], [5.712, 4.216, 16.065], [5.711, 1.223, 18.447], [2.009, 7.8, 20.415], [1.619, 4.285, 20.471], [3.284, 5.998, 23.017], [5.87, 0.745, 24.119], [4.726, 9.495, 24.543], [7.165, 2.494, 24.488], [1.741, 0.897, 17.059], [9.663, 9.669, 18.808], [9.978, 5.993, 24.541], [1.867, 4.246, 22.534], [0.206, 9.566, 17.147], [8.534, 2.492, 23.018], [8.535, 5.993, 23.016], [4.724, 2.499, 24.545], [8.354, 9.552, 20.874], [3.108, 2.502, 17.087], [8.215, 2.521, 20.905], [9.645, 4.241, 22.733], [0.312, 4.004, 18.824], [3.284, 2.498, 23.016], [7.117, 0.745, 22.532], [3.006, 2.451, 20.756], [5.87, 4.247, 24.12], [6.812, 0.716, 20.269], [7.115, 4.247, 22.534], [8.276, 4.129, 18.844], [1.867, 0.748, 22.532], [9.646, 7.744, 22.729], [9.602, 5.84, 18.878], [8.314, 5.929, 20.812], [2.955, 0.634, 18.781], [4.192, 2.472, 18.993], [3.087, 5.975, 20.88], [4.396, 7.747, 22.73], [9.977, 9.493, 24.543], [1.779, 0.67, 20.43], [3.46, 5.514, 16.766], [7.226, 7.811, 20.408], [0.61, 2.377, 16.277], [3.447, 10.268, 13.551], [0.603, 9.282, 20.118], [3.819, 1.302, 12.151], [7.471, 6.652, 13.905], [5.085, 9.529, 17.341], [0.172, 2.454, 13.746], [8.666, 7.777, 18.813], [1.94, 7.681, 16.107], [1.628, 4.238, 16.939], [3.921, 3.326, 14.14], [2.862, 4.332, 18.926], [0.847, 7.301, 13.844], [7.268, 2.508, 16.779], [5.722, 2.437, 20.632], [9.091, 8.105, 14.906], [5.844, 6.25, 20.2], [5.38, 0.376, 14.376]]}, "structure_after_r2SCAN": {"cell_angstrom": [10.5, 10.5, 30.0], "elements": "Si Si O O O O Si Si O Si Si Si O O Si O O O O O Si Si Si O Si Si O O Si Si O Si O O O O O Si Si O O O O O O O O O O O Si O Si O O O Si O O O Si O O O O O O O O Si Si O O O O O O O O Hf Hf O Hf Hf O O Hf O O Hf Hf O O O Hf O O O O O O O Hf O O Hf Hf Hf Hf O O Hf Hf O O O Hf Hf O O O O O O Hf O O Hf Hf O O O O Hf O O Hf O O O Hf O Hf O Lu O O O Ba Ba O Ba Lu Ba O O Ba O Ba O O", "tags": "01010001011101111101010101100000111011110001101110110101101000011001101012222211222222211221121212121111111222211221222111212212121221111122111111111111111111111", "positions_angstrom": [[0.085, 1.847, 6.527], [1.075, 8.149, 9.522], [5.733, 1.923, 9.189], [2.228, 3.092, 12.389], [9.48, 2.924, 5.896], [9.494, 8.159, 6.467], [8.336, 3.964, 6.522], [8.311, 9.866, 11.523], [6.788, 7.422, 6.237], [2.824, 2.178, 11.228], [6.9, 1.534, 10.205], [0.942, 10.444, 11.472], [6.843, 3.628, 5.948], [3.008, 6.25, 12.044], [4.249, 7.294, 11.651], [2.049, 5.007, 14.346], [5.365, 6.46, 14.438], [8.425, 8.376, 10.938], [8.656, 5.58, 6.418], [7.969, 9.934, 13.126], [0.212, 9.227, 6.818], [9.711, 4.744, 11.313], [4.4, 2.756, 8.794], [8.969, 3.843, 12.488], [8.275, 7.118, 6.899], [8.819, 7.148, 9.966], [1.362, 9.008, 10.851], [4.267, 8.167, 5.455], [3.259, 9.254, 6.206], [3.869, 7.798, 8.574], [1.657, 8.867, 6.094], [5.261, 3.991, 6.209], [7.687, 2.068, 13.8], [8.56, 5.75, 10.747], [6.069, 6.87, 17.056], [4.216, 2.88, 5.584], [4.085, 8.529, 12.648], [7.208, 0.46, 14.188], [6.475, 6.14, 13.251], [3.504, 3.135, 10.067], [1.594, 2.156, 5.978], [10.28, 0.24, 6.331], [2.362, 7.375, 9.002], [4.497, 7.796, 10.078], [9.782, 0.088, 11.423], [8.092, 7.309, 8.519], [8.367, 1.58, 9.535], [1.628, 1.177, 10.642], [6.832, 2.645, 11.374], [3.715, 9.208, 7.776], [7.478, 3.266, 12.686], [5.687, 6.553, 11.903], [5.203, 6.975, 6.134], [6.509, 4.458, 13.125], [8.313, 3.641, 8.103], [7.833, 10.63, 15.619], [5.485, 5.822, 15.939], [0.012, 2.103, 8.128], [10.418, 7.057, 9.752], [4.516, 6.73, 7.574], [3.172, 1.799, 6.255], [5.078, 5.465, 5.509], [3.427, 1.845, 7.866], [0.503, 5.31, 12.057], [10.01, 3.647, 10.156], [3.462, 0.288, 5.698], [4.916, 3.97, 7.821], [1.452, 0.068, 12.997], [6.995, 0.049, 10.842], [9.313, 2.744, 8.996], [1.682, 5.981, 13.041], [0.502, 9.185, 8.436], [1.094, 2.742, 20.573], [5.015, 4.474, 22.411], [2.539, 2.719, 24.169], [5.348, 6.224, 24.223], [10.598, 2.717, 24.224], [2.539, 6.221, 24.17], [3.14, 10.481, 15.51], [10.202, 2.714, 19.168], [3.905, 9.721, 22.696], [7.788, 9.722, 24.168], [6.493, 7.97, 23.798], [1.241, 4.466, 23.798], [5.015, 0.972, 22.412], [2.487, 7.972, 22.21], [1.24, 7.968, 23.797], [3.593, 9.749, 20.643], [8.932, 1.08, 18.553], [1.244, 0.967, 23.799], [9.156, 9.72, 22.696], [0.568, 6.277, 16.879], [5.976, 4.359, 18.544], [10.268, 0.968, 22.411], [4.811, 6.132, 18.634], [7.738, 7.967, 22.21], [1.201, 6.416, 19.874], [2.539, 9.719, 24.169], [3.655, 7.835, 18.419], [7.789, 6.223, 24.17], [0.961, 1.183, 18.603], [6.622, 9.569, 19.543], [7.39, 4.48, 20.059], [6.124, 4.374, 15.774], [6.25, 1.446, 18.161], [2.605, 8.026, 20.096], [2.202, 4.52, 20.16], [3.904, 6.223, 22.696], [6.49, 0.97, 23.798], [5.347, 9.72, 24.223], [7.785, 2.719, 24.168], [2.214, 1.126, 16.822], [10.196, 9.885, 18.532], [10.598, 6.218, 24.221], [2.488, 4.47, 22.213], [0.656, 9.775, 16.841], [9.154, 2.717, 22.697], [9.155, 6.218, 22.696], [5.345, 2.724, 24.224], [8.96, 9.769, 20.551], [3.56, 2.719, 16.752], [8.819, 2.747, 20.594], [10.265, 4.466, 22.412], [0.867, 4.264, 18.545], [3.905, 2.722, 22.696], [7.737, 0.97, 22.212], [3.613, 2.653, 20.454], [6.49, 4.472, 23.799], [7.392, 0.949, 19.955], [7.735, 4.472, 22.213], [8.835, 4.363, 18.541], [2.488, 0.972, 22.211], [10.266, 7.969, 22.409], [10.16, 6.066, 18.613], [8.92, 6.165, 20.507], [3.511, 0.856, 18.468], [4.738, 2.702, 18.687], [3.697, 6.199, 20.56], [5.016, 7.972, 22.409], [10.598, 9.718, 24.223], [2.368, 0.871, 20.132], [3.936, 5.73, 16.503], [7.803, 8.034, 20.098], [0.976, 2.576, 16.127], [3.695, 10.365, 13.361], [1.204, 9.473, 19.78], [4.023, 1.328, 11.904], [7.89, 6.703, 13.618], [5.525, 9.743, 17.102], [0.314, 2.366, 13.687], [9.211, 7.992, 18.503], [2.425, 7.888, 15.763], [2.054, 4.477, 16.594], [4.233, 3.384, 14.007], [3.434, 4.525, 18.627], [1.077, 7.33, 13.676], [7.783, 2.768, 16.544], [6.318, 2.672, 20.331], [9.413, 8.149, 14.831], [6.442, 6.465, 19.883], [5.619, 0.471, 14.195]]}, "run_times": ["melt and quench of 2 cells with the learned potential PET-MAD, 64 runs (161 atoms): 1,954 to 5,116 s each on 4 vCPUs (AMD EPYC, Intel Xeon).", "r²SCAN relaxation, 128 runs (161 atoms): 110 to 1,022 s each on 16 vCPUs (AMD EPYC, Intel Xeon).", "HSE06 single point, 4 runs (161 atoms): 421 to 685 s each on 16 vCPUs (AMD EPYC, Intel Xeon)."]}